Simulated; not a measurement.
{"formula": "La3FeZn", "space_group": "C2/m", "property": "a calculation that gave no result", "of": {"calculation": "the analysis of the shells"}, "method": {"name": "the analysis of the shells, for the crystal as relaxed in r²SCAN", "program": "dft"}, "notes": ["The remaining notes are on the crystal's structure and ground state.", "r²SCAN puts the magnetic metals Cr, Fe and Co too low in energy beside many of their compounds, so one that has been made can seem unstable, most of all where that element is among its competing phases.", "r²SCAN can give a metal moments that are too large, or that the real one lacks, and can choose the wrong order."], "caution": "The crystal's structure or ground state is in some doubt; see the notes after the results.", "structure": {"cell": {"a": 16.718, "b": 3.767, "c": 9.015, "beta": 88.45}, "sites": [["La", "4i", 0.0509, 0, 0.3038], ["La", "4i", 0.24, 0, 0.6913], ["La", "4i", 0.4018, 0, 0.0596], ["Fe", "4i", 0.219, 0, 0.0599], ["Zn", "4i", 0.4029, 0, 0.4293]], "relaxed_in": "r²SCAN", "starting_structure": "a calculated one from the Alexandria database"}, "ground_state": {"method": "r²SCAN", "program": "dft", "energy_above_hull_meV_per_atom": 126, "magnetic_order": "antiferromagnetic", "kind_of_order_is_decided_in_this_method": false}, "notes_on_the_results": {"notes": ["The DFT code has no result, since this run didn't finish.", "The remaining notes are on the crystal's structure and ground state.", "The magnetic order is undecided, since the lowest states are too close to rank with confidence.", "In its magnetic order, a distortion shifts atoms by up to 0.04 Å, which is averaged out in the structure that is given."]}, "run_times": {"this_calculation": ["r²SCAN single point with density of states, with its SCF unconverged, 2 runs (40 atoms, 300 k-points, 972-point k-mesh for the density of states, spin-polarised): 60 min to 5.1 h each on 32 vCPUs.", "r²SCAN single point with density of states, out of memory (40 atoms, 300 k-points, 972-point k-mesh for the density of states, spin-polarised): 4 s on 32 vCPUs (Intel Xeon).", "Together these used 197 vCPU-hours."]}}